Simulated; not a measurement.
{"formula": "BaAgZn2", "space_group": "Pmmn", "property": "Bader charges", "method": {"name": "r²SCAN, with Bader's analysis of the density", "program": "our DFT code", "known_error": "In our tests on over 100 crystals, our DFT code's and VASP's mean charges of an element differed by 0.01 e in the median, and by about 0.3 e at most, in perchlorates, where our DFT code's match a calculation with all the electrons."}, "notes": ["A Bader charge is not an oxidation state: in a salt it's usually smaller, and in an alloy it also counts how the atoms share the space.", "Our own script averages the atoms' charges, and gives any maximum of the density on a bond between two like atoms of a non-metal or metalloid to those atoms.", "Electrons between the atoms, as in an electride, count as an atom's unless the density has a maximum there."], "structure": {"origin_choice": 2, "cell": {"a": 4.44, "b": 7.415, "c": 6.211}, "sites": [["Ba", "2a", 0.25, 0.25, 0.0982], ["Ag", "2b", 0.25, 0.75, 0.3669], ["Zn", "4e", 0.25, 0.0505, 0.6012]], "relaxed_in": "r²SCAN", "starting_structure": "a calculated one from the Alexandria database"}, "values": {"mean_charges_e": {"Ba": 1.18, "Ag": -0.73, "Zn": -0.23}, "mean_basin_volumes_Å3": {"Ba": 31.5, "Ag": 27.4, "Zn": 21.6}}, "ground_state": {"method": "r²SCAN", "program": "our DFT code", "energy_above_hull_meV_per_atom": 70, "magnetic_order": "none"}, "run_times": {"this_property": ["Our DFT code, r²SCAN single point with Bader charges (8 atoms, 420 k-points): 43 s on 4 vCPUs (Intel Xeon)."]}}